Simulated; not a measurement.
{"property": "XPS core-level shifts at a defect", "host": "monoclinic HfO₂", "formula": "HfO2", "space_group": "P2_1/c", "defect": "an interstitial Ag", "symbol": "Ag_i(+1)", "charge": 1, "series": ["Core-level shifts of Ag in monoclinic HfO₂", "Core-level shifts of the host's atoms around an interstitial guest in monoclinic HfO₂"], "method": "Every value is calculated by DFT, and not measured, in the plane-wave PAW program VASP 6.6.1. The cell has 144 sites, on a lattice from r²SCAN in our DFT code, with one mean-value k-point, a cutoff of 410 eV and the PAW files Ag, Hf_sv_GW and O. The start is the lowest state of this charge in an earlier search of many sites, shapes and spins, in r²SCAN and HSE06. Its relaxation is in the meta-GGA r²SCAN, as a closed shell. That state's bonds, charges and core levels are used to choose at most three atoms, within 5.5 Å of the defect. On that structure, r²SCAN, the screened hybrid HSE06 and the GGA PBEsol give each one's binding energy as the difference of two total energies (ΔSCF), without and with a whole core hole. Its electron leaves the cell, the valence electrons relax, and the atoms and the other core electrons are held. The hole has no spin, and there is no spin–orbit coupling. Such an energy holds a constant of the PAW file, so only its shift is given, from a reference in the same supercell. Our own code aligns each cell with the perfect one by its far atoms' core levels, and takes out the potential of a charged defect's images, as Kumagai and Oba's point charges (Phys. Rev. B 89, 195205) in the crystal's calculated static permittivity. Bader charges are from critic2, with the smooth valence density summed in the whole density's basins, so they can differ from all-electron ones. The warm-ups start from neutral atoms' density, which in a charged cell draws a harmless warning from VASP's mixer (BRMIX).", "definitions": "A positive shift is to a higher binding energy. It's that between two peaks of one sample, with one Fermi level, in the limit of few defects. A defect that moves the Fermi level also moves all the peaks together, which isn't counted. A charged defect's own potential is counted, with no screening by free carriers or by a nearby defect of the other sign. The initial-state part is from the Kohn–Sham core level in the ground state, and the screening part is the rest, which is negative where the electrons screen the hole better than at the reference. The final state is the one that an SCF with a closed shell reached, and there are no satellites, widths or intensities. Few atoms lie beside a dilute defect, so a shift doesn't show that its peak could be seen. A small v is a vacancy.", "lab_check": "This method missed its lab check, whose mark was a mean miss of 25%. On 36 shifts of a host's atom with one or two known bonds changed, r²SCAN's mean miss was 0.63 eV, or 56% of the measured shifts' mean size (59% in HSE06 and 52% in PBEsol). Of the 34 that were measured at 0.3 eV or more, it gave 33 the right sign and 1 almost no shift, but it gave the smaller shift of Si–H in silicon the wrong sign. All are lines of O, C, Si, Ge or As, so no metal's line was checked, and none was measured at a lone defect in a bulk crystal. They are of the same bond at a surface, at an interface or in a film, where its strain, screening and charge differ. Our shift was too large in 13 of the 14 where our defect was charged (mostly O–H), and too small in 15 of the 22 where it was neutral. On 6 shifts between two forms of a guest, mostly in heavily doped or implanted samples, r²SCAN's mean miss was 2.55 eV (89%), with every sign right. Most of that miss is from two shifts in SiO₂ between forms of opposite charge, which it made about 2.5 times too large.", "known_error": "In our tests in r²SCAN, a cell about twice as large moved 35 shifts at 16 charged defects by a mean 0.02 eV (1.5% of their mean size) and at most 0.08, and 12 shifts at 6 neutral ones by a mean 0.04 eV (6%) and at most 0.15, at a deep defect in silicon. A cutoff of 600 eV with harder PAW files for the light elements moved 20 shifts by a mean 0.01 eV (0.7%). Like atoms' core levels in the perfect cells differ by up to 0.04 eV, and mostly by under 0.01, so a shift of under 0.1 eV means little. Searching 47 defects again, with three times the random moves, found a state that was over 0.1 eV lower at 5 of their 154 stable charges (3%), all in oxides.", "notes": ["In our tests on a few gas molecules, this PAW file for Hf, with its frozen core, made Hf 4f shifts from the HfO₂ molecule's line about 0.3 eV (19%) larger than all-electron ΔSCF's in PySCF."], "lines": [{"line": "Ag 3d", "atom": "Ag1", "which": "the defect's own Ag", "neighbours_in_r²SCAN": "6 O at 2.13 to 2.64 Å and 3 Hf at 2.57 to 2.84 Å", "Bader_charge_in_r²SCAN_e": 0.52, "against": "the line of Ag_Hf(-3) in the same crystal", "shift_eV": {"r²SCAN": 3.55, "HSE06": 3.6, "PBEsol": 3.38}, "agreement_between_methods": "The three methods agree on the sign. They span 0.22 eV, or 6% of their mean size.", "parts_in_r²SCAN_eV": {"initial_state": 4.16, "screening": -0.61}, "alignment_and_images_included_in_r²SCAN_eV": 0.92, "reference_sites_in_r²SCAN": [{"neighbours": "7 O at 2.25 to 2.52 Å", "Bader_charge_e": 0.7}]}, {"line": "O 1s", "atom": "O2", "which": "the O whose bonds the defect changes most, or one of several such, which is on or near a site of its own, 2.1 Å from the nearest part of the defect", "neighbours_in_r²SCAN": "3 Hf at 2.12 to 2.19 Å and 1 Ag at 2.13 Å", "Bader_charge_in_r²SCAN_e": -1.25, "against": "the line of O on the same kind of site in the perfect crystal", "shift_eV": {"r²SCAN": 0.35, "HSE06": 0.38, "PBEsol": 0.38}, "shift_from_the_mean_line_of_all_its_sites_eV": {"r²SCAN": 0.1, "HSE06": 0.12, "PBEsol": 0.15}, "agreement_between_methods": "The three methods agree on the sign. They span 0.03 eV, or 8% of their mean size.", "parts_in_r²SCAN_eV": {"initial_state": 0.63, "screening": -0.28}, "alignment_and_images_included_in_r²SCAN_eV": 0.32, "reference_sites_in_r²SCAN": [{"share": 0.5, "neighbours": "4 Hf at 2.14 to 2.25 Å", "Bader_charge_e": -1.35, "shift_from_the_mean_eV": 0.24}, {"is_this_atom's": true, "share": 0.5, "neighbours": "3 Hf at 2.04 to 2.14 Å", "Bader_charge_e": -1.29, "shift_from_the_mean_eV": -0.24}]}, {"line": "Hf 4f", "atom": "Hf9", "which": "the Hf whose bonds the defect changes most, or one of several such, which is on or near a site of its own, 2.6 Å from the nearest part of the defect", "neighbours_in_r²SCAN": "7 O at 2.07 to 2.24 Å and 1 Ag at 2.65 Å", "Bader_charge_in_r²SCAN_e": 2.59, "against": "the line of Hf in the perfect crystal", "shift_eV": {"r²SCAN": 0.28, "HSE06": 0.31, "PBEsol": 0.25}, "agreement_between_methods": "The three methods agree on the sign. They span 0.06 eV, or 21% of their mean size.", "parts_in_r²SCAN_eV": {"initial_state": 0.39, "screening": -0.11}, "alignment_and_images_included_in_r²SCAN_eV": 0.32, "reference_sites_in_r²SCAN": [{"neighbours": "7 O at 2.04 to 2.25 Å", "Bader_charge_e": 2.65}]}], "structure_in_r²SCAN": {"shape": "One Ag lies between the sites, with 6 O at 2.13 to 2.64 Å and 3 Hf at 2.57 to 2.84 Å.", "largest_force_eV_per_Å": 0.03, "triplet_above_the_closed_shell_at_this_structure_and_k_point_eV": 3.92, "nearest_and_most_shifted_atoms": {"columns": "atom, x, y and z (Å from the defect's middle), Bader charge (e), and initial-state shift (eV; Ag 3d, Hf 4f and O 1s) from its own site in the perfect crystal, or for one of the defect's own atoms from its reference", "rows": ["Ag1 0.000 0.000 0.000 +0.52 +4.16", "O2 0.641 1.361 -1.508 -1.25 +0.63", "O3 1.203 -1.703 -0.518 -1.26 +0.57", "O4 -1.867 -0.990 0.630 -1.32 +0.47", "O5 -0.010 2.002 1.312 -1.29 +0.37", "O6 0.523 -0.633 2.270 -1.30 +0.39", "Hf7 -1.276 0.517 2.174 +2.59 +0.29", "O8 -1.339 -1.090 -2.002 -1.36 +0.31", "Hf9 2.368 0.062 -1.179 +2.59 +0.39", "O10 -2.321 1.541 0.390 -1.35 +0.19", "Hf11 -0.705 -2.667 -0.675 +2.61 +0.29", "Hf12 -0.739 2.710 -0.620 +2.63 +0.34", "Hf13 -2.963 0.047 -1.045 +2.65 +0.23", "Hf14 1.775 -2.152 1.535 +2.65 +0.37", "O15 2.844 1.518 0.315 -1.35 +0.19", "O16 -1.816 1.587 -2.236 -1.36 +0.27", "O17 -2.784 1.642 3.036 -1.34 +0.38"]}, "references": {"Ag_Hf(-3)": "One Ag lies on a 7-fold site of Hf, with 7 O at 2.25 to 2.52 Å."}, "primitive_cell_Å": ["5.1136 0.0000 -0.0068", "0.0000 5.1816 0.0000", "-0.8647 0.0000 5.2237"], "supercell_matrix": [[-1, 2, -1], [1, 2, 1], [2, -1, -1]], "nearest_image_Å": 12.4}, "run_times": ["r²SCAN relaxation in VASP, with core levels and a triplet's single point, 2 runs (144 to 145 atoms): 614 to 773 s each on 16 vCPUs (AMD EPYC).", "r²SCAN relaxation of the perfect cell in VASP, with core levels and Bader charges (144 atoms): 341 s on 16 vCPUs (AMD EPYC).", "r²SCAN single point in VASP, and its Bader charges in critic2, 3 runs (144 to 145 atoms): 256 to 302 s each on 16 vCPUs (AMD EPYC, Intel Xeon).", "r²SCAN single points without a core hole and with each, in VASP, from a semilocal warm-up, 4 runs (144 to 145 atoms): 441 to 2,476 s each on 16 vCPUs (AMD EPYC).", "HSE06 single point without a core hole, in VASP, from a semilocal warm-up, 3 runs (144 to 145 atoms): 1,096 to 1,906 s each on 16 vCPUs (AMD EPYC, Intel Xeon).", "HSE06 single point with a core hole, in VASP, from a semilocal warm-up, 7 runs (144 to 145 atoms): 1,254 to 2,294 s each on 16 vCPUs (AMD EPYC, Intel Xeon).", "PBEsol single points without a core hole and with each, in VASP, from a semilocal warm-up, 4 runs (144 to 145 atoms): 341 to 749 s each on 16 vCPUs (AMD EPYC).", "PBEsol single point without a core hole, in VASP, from a semilocal warm-up (144 atoms): 222 s on 16 vCPUs (AMD EPYC)."]}